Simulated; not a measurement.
{"formula": "AgRuCl6", "space_group": "R-3", "property": "magnetic ground state among collinear orders", "method": {"name": "r²SCAN", "program": "dft", "known_error": "On insulators without a U in our tests, it told rightly whether a magnet has a net moment or is an antiferromagnet in 124 of 135, missed measured ordered moments by 0.4 μB on average, and gave an order to 9 of 22 that really have none. Its competing phases and elements may have used any of our builds. Put on one zero, their energies agreed within 0.13 meV per atom in nine of ten, but about one magnetic run in fifty ended in another state."}, "notes": ["The moments are spins alone, and a site's is that within a sphere whose radius is about 0.4 of its atom's shortest bond. That holds only a third to three quarters of a 4d or 5d ion's spin."], "caution": "Some of these results are doubtful; see the notes after them.", "structure": {"cell": {"a": 6.156, "c": 17.001}, "sites": [["Ag", "3a", 0, 0, 0], ["Ru", "3b", 0, 0, 0.5], ["Cl", "18f", 0.0167, 0.316, 0.4219]], "relaxed_in": "r²SCAN", "starting_structure": "a calculated one, made by putting other elements into a structure from the Materials Project or the Crystallography Open Database and relaxing it with the learned potential PET-OMat"}, "values": {"magnetic_order": "antiferromagnetic", "kind_of_order_is_decided_in_this_method": true, "net_moment_μB_per_formula_unit": 0.0, "site_moments_μB": {"Ru": [1.64, -1.64], "Cl": [0.09, -0.09]}, "list_of_orders": [{"order": "the ground state's order (spins opposed in 2/3 of the Ru–Ru pairs at 6.16 Å and 1/3 at 6.70 Å)", "energy_meV_per_magnetic_atom": -13.5}, {"order": "spins opposed in 2/3 of the Ru–Ru pairs at 6.16 Å and 2/3 at 6.70 Å", "energy_meV_per_magnetic_atom": -13.2}, {"order": "spins opposed in none of the Ru–Ru pairs at 6.16 Å and all at 6.70 Å", "energy_meV_per_magnetic_atom": -10.5}, {"order": "parallel spins", "energy_meV_per_magnetic_atom": 0}]}, "ground_state": {"method": "r²SCAN", "program": "dft", "energy_above_hull_meV_per_atom": 0}, "notes_on_the_results": {"notes": ["By their coarse meshes of k-points, the list's energies can be several meV off.", "The crystal's relaxation began in space group P-1 with 8 atoms in the primitive cell, and ended within 0.03 Å of the higher symmetry of space group R-3.", "Spins are opposed in all of the Ru–Ru pairs at 6.15 Å and in none at 6.17 Å. The spins form alternating (−1 1 1) layers, 5.1 Å apart. With its spins parallel, the net moment is 3.00 μB per formula unit, which counts the spin outside the spheres too.", "This is the lowest state found from five collinear starts. The list's distances and energies, per Ru, are from rougher runs with fewer k-points, on the structure relaxed from parallel spins. With the two compared states relaxed and with the full k-points, this state lies 14.3 meV per Ru below parallel spins. The list leaves out the state without moments, which lies at +608.", "Without a U, the gap in r²SCAN of a compound with moments on an open d shell can be several times too narrow.", "The ground state leaves out spin–orbit coupling, which is strong on Ru, and can change or remove the moments, and with them the order and any gap."]}}